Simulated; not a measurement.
{"material": "amorphous Si₈₁H₁₉ at 2.269 g/cm³", "family": "covalent amorphous films", "design": {"base": "Si", "second": "H", "second_percent": 19, "third": null, "third_percent": 0, "fourth": null, "fourth_percent": 0, "packing": 101}, "nominal_atomic_percent": {"H": 19.0, "Si": 81.0}, "method": "One cell of this glass, which learned potentials quenched from the melt and DFT then relaxed. One cell's values scatter about the glass's. Springs hindered gas molecules from forming while it was hot, and where there is Si they also hinder any O from bonding to C or H. The density is an input. So fast a quench leaves far more dangling bonds than a real film has, and the composition may really crystallise or unmix. VASP then calculated the cells in r²SCAN+rVV10 at one k-point, without spin. A cell counts as relaxed if no force is over 0.15 eV/Å. A learned potential proposes how the ions follow a strain or a field, and directions in which it slides are pinned. That can leave one cell's modulus a fifth too high. The moduli are Voigt's averages, an upper bound. Neighbours are counted within 0.4 Å of the sum of their covalent radii but not across four-membered rings, and their means are over the atoms other than hydrogen. The mean bond length averages each kind of bond's median, and leaves out bonds to hydrogen. The formation energy is from the elements' crystals and molecules, whose runs had their own cutoff and k-meshes, with no correction. The electrons' responses are plain r²SCAN's. The spectrum is of independent electrons on a finer mesh, with the empty bands raised by HSE06's shift. The index is at 633 nm, from ε∞ in a finite field, with that spectrum's dispersion. A defect's absorption can pull a cell's index below √ε∞.", "check_against_measurements": {"summary": "Against measurements on deposited films, at their measured densities, this method's mean error, and its root-mean-square error in a change, were: Young's modulus 15% high and 31% (9 cases, and 4 with no value); index 31% high and 76% (10 cases, and 7 with no value); dielectric constant κ 4% low and 23% (13 cases, and 1 with no value). Over amorphous materials of all sorts, they were 1% high and 2% for 50 bond lengths, and 1% high and 13% for 53 coordination numbers. The index did no better than predicting no change. No formation energy or thermal conductivity was compared.", "properties": {"Young's modulus": {"bar": "missed, with an error in a change of 31%, against a bar of 22% and 143% for predicting no change", "least_change_taken_as_resolved": "37%"}, "dielectric constant κ": {"bar": "missed, with an error in a change of 23%, against a bar of 15% and 40% for predicting no change", "least_change_taken_as_resolved": "27%"}, "mean bond length": {"bar": "missed, with an error in a change of 2.7% among films, against a bar of 2% and 22% for predicting no change", "least_change_taken_as_resolved": "4%"}, "mean coordination number": {"bar": "missed, with an error in a change of 13% (15% among films), against a bar of 10% and 69% for predicting no change", "least_change_taken_as_resolved": "17%"}}, "failed": {"refractive index": "an error in a change of 76%, against a bar of 3.5% and 18% for predicting no change"}}, "atoms_in_the_cell": {"H": 22, "Si": 94}, "density_g_per_cm3": 2.269, "youngs_modulus_gpa": 102.554, "mean_coordination": 3.979, "mean_bond_length_angstrom": 2.339, "formation_energy_ev_per_atom": 0.24, "pressure_gpa": 2.45, "bulk_modulus_gpa": 66.967, "shear_modulus_gpa": 41.194, "failures": [], "structure_from_the_learned_potential": {"cubic_cell_side_angstrom": 12.49, "positions_angstrom": {"H": [[8.848, 8.231, 6.741], [7.181, 7.337, 10.725], [8.495, 8.776, 12.374], [5.319, 9.104, 2.508], [8.664, 9.38, 9.454], [2.699, 9.868, 6.343], [11.716, 9.576, 8.922], [11.436, 11.361, 10.905], [4.192, 10.024, 4.656], [6.891, 10.936, 9.696], [9.56, 11.709, 9.681], [10.1, 7.903, 8.832], [9.008, 8.476, 2.488], [0.064, 10.096, 4.99], [9.067, 10.327, 1.881], [9.548, 11.587, 4.243], [5.141, 7.181, 11.858], [11.2, 8.541, 7.144], [7.527, 12.488, 4.727], [3.838, 8.882, 0.414], [3.049, 7.442, 3.584], [6.52, 4.912, 10.242]], "Si": [[11.476, 8.563, 0.894], [1.571, 6.135, 9.023], [0.285, 5.673, 12.452], [11.676, 1.349, 3.15], [0.482, 12.471, 8.536], [11.859, 10.973, 5.993], [1.763, 9.899, 2.564], [5.951, 7.007, 4.608], [3.006, 0.845, 1.05], [8.165, 11.763, 7.162], [7.852, 2.984, 6.338], [0.212, 10.283, 8.067], [0.845, 8.799, 11.911], [3.868, 5.295, 11.599], [4.724, 2.961, 8.096], [9.358, 4.971, 0.362], [6.029, 8.667, 7.74], [10.451, 5.397, 7.14], [10.716, 4.296, 5.086], [10.597, 2.283, 9.904], [11.267, 4.345, 9.161], [10.412, 7.559, 10.238], [3.773, 4.754, 2.196], [7.881, 11.222, 1.783], [9.599, 10.892, 5.563], [6.799, 1.184, 11.24], [5.285, 3.092, 4.344], [7.864, 0.433, 3.342], [2.447, 6.109, 0.791], [10.192, 0.581, 0.227], [7.587, 11.609, 11.962], [5.533, 4.546, 0.618], [8.122, 5.064, 7.42], [11.937, 1.632, 11.665], [3.128, 1.405, 11.254], [3.15, 2.215, 4.556], [5.778, 1.865, 6.293], [3.272, 10.986, 3.944], [7.819, 4.51, 9.63], [8.995, 2.613, 0.876], [1.809, 3.523, 5.884], [5.895, 11.895, 6.554], [5.883, 10.016, 11.914], [6.62, 2.455, 0.699], [2.54, 8.39, 0.962], [4.967, 1.362, 9.837], [4.592, 5.277, 7.654], [1.116, 0.363, 10.672], [3.838, 6.244, 4.011], [1.376, 11.665, 1.055], [12.117, 2.685, 6.029], [8.453, 8.916, 5.466], [11.516, 7.618, 4.119], [0.445, 3.414, 0.207], [2.187, 9.118, 7.523], [2.438, 2.604, 7.88], [2.326, 3.54, 11.346], [8.582, 3.846, 4.309], [2.869, 5.574, 6.008], [11.95, 9.663, 2.879], [7.666, 5.927, 3.383], [8.953, 1.387, 7.677], [0.176, 7.066, 10.579], [11.608, 7.312, 6.426], [11.623, 11.952, 1.767], [9.432, 2.089, 3.079], [9.911, 11.359, 11.093], [0.381, 3.31, 2.519], [6.527, 7.731, 12.008], [1.131, 3.902, 9.359], [1.838, 10.803, 11.404], [4.042, 10.418, 10.442], [8.299, 2.234, 9.806], [0.083, 0.564, 5.134], [9.214, 7.627, 3.693], [9.708, 5.405, 10.613], [11.944, 5.37, 3.369], [3.791, 6.39, 9.539], [6.402, 6.51, 6.861], [11.062, 6.222, 1.37], [11.321, 1.485, 7.855], [5.93, 1.497, 2.743], [7.316, 5.995, 1.029], [5.742, 10.297, 1.704], [9.852, 9.138, 11.855], [2.607, 2.734, 2.4], [4.53, 12.159, 2.352], [7.621, 10.107, 8.697], [2.538, 0.29, 7.575], [6.127, 9.382, 5.519], [4.518, 11.934, 8.59], [4.009, 8.638, 8.965], [1.356, 7.049, 6.933], [2.378, 0.17, 5.255]]}}, "structure_relaxed_by_dft": {"cubic_cell_side_angstrom": 12.49, "positions_angstrom": {"H": [[8.856, 8.207, 6.7], [7.199, 7.304, 10.699], [8.468, 8.79, 12.376], [5.392, 9.12, 2.5], [8.617, 9.414, 9.569], [2.68, 9.925, 6.392], [11.7, 9.536, 8.98], [11.514, 11.326, 10.975], [4.134, 10.017, 4.667], [6.842, 11.015, 9.657], [9.628, 11.646, 9.662], [10.026, 7.898, 8.807], [9.001, 8.492, 2.438], [0.135, 10.054, 5.054], [9.113, 10.352, 1.908], [9.618, 11.604, 4.273], [5.134, 7.196, 11.883], [11.202, 8.532, 7.171], [7.61, 0.007, 4.751], [3.86, 8.923, 0.433], [3.003, 7.46, 3.604], [6.498, 4.896, 10.276]], "Si": [[11.453, 8.53, 0.866], [1.559, 6.109, 9.005], [0.274, 5.699, 12.449], [11.68, 1.386, 3.152], [0.45, 12.461, 8.534], [11.901, 10.94, 6.02], [1.782, 9.896, 2.552], [5.906, 7.063, 4.646], [3.034, 0.835, 1.022], [8.195, 11.744, 7.175], [7.801, 2.99, 6.288], [0.196, 10.259, 8.129], [0.846, 8.792, 11.902], [3.852, 5.293, 11.569], [4.746, 2.928, 8.067], [9.36, 4.951, 0.358], [6.029, 8.665, 7.784], [10.448, 5.375, 7.155], [10.715, 4.309, 5.078], [10.581, 2.264, 9.944], [11.257, 4.332, 9.189], [10.386, 7.554, 10.207], [3.767, 4.775, 2.17], [7.929, 11.246, 1.817], [9.645, 10.882, 5.577], [6.798, 1.163, 11.228], [5.316, 3.156, 4.37], [7.865, 0.471, 3.358], [2.451, 6.115, 0.759], [10.19, 0.59, 0.242], [7.623, 11.598, 11.986], [5.526, 4.551, 0.584], [8.101, 5.048, 7.421], [11.954, 1.64, 11.7], [3.147, 1.4, 11.236], [3.176, 2.246, 4.539], [5.751, 1.801, 6.244], [3.269, 11.004, 3.933], [7.794, 4.507, 9.646], [8.98, 2.597, 0.868], [1.782, 3.51, 5.857], [5.914, 11.84, 6.546], [5.903, 10.006, 11.897], [6.593, 2.45, 0.688], [2.559, 8.394, 0.943], [4.969, 1.336, 9.81], [4.571, 5.244, 7.639], [1.131, 0.388, 10.656], [3.81, 6.258, 3.997], [1.4, 11.662, 1.062], [12.095, 2.671, 6.032], [8.464, 8.923, 5.439], [11.48, 7.621, 4.141], [0.452, 3.44, 0.21], [2.181, 9.121, 7.545], [2.435, 2.601, 7.854], [2.319, 3.53, 11.33], [8.573, 3.893, 4.289], [2.859, 5.548, 5.987], [11.969, 9.645, 2.839], [7.615, 5.957, 3.373], [8.925, 1.403, 7.656], [0.162, 7.07, 10.553], [11.601, 7.296, 6.455], [11.642, 11.964, 1.783], [9.44, 2.119, 3.083], [9.985, 11.352, 11.091], [0.436, 3.324, 2.533], [6.535, 7.726, 11.975], [1.121, 3.876, 9.336], [1.805, 10.814, 11.388], [4.028, 10.425, 10.459], [8.282, 2.231, 9.782], [0.08, 0.536, 5.129], [9.188, 7.635, 3.646], [9.689, 5.406, 10.615], [11.969, 5.371, 3.37], [3.777, 6.37, 9.523], [6.388, 6.51, 6.89], [11.044, 6.202, 1.394], [11.303, 1.488, 7.878], [5.931, 1.526, 2.764], [7.312, 5.992, 1.003], [5.783, 10.318, 1.687], [9.826, 9.118, 11.826], [2.654, 2.722, 2.371], [4.558, 12.169, 2.353], [7.608, 10.12, 8.743], [2.498, 0.288, 7.562], [6.137, 9.413, 5.567], [4.471, 11.912, 8.569], [3.998, 8.628, 8.993], [1.369, 7.049, 6.916], [2.386, 0.204, 5.242]]}}, "run_times": ["melt and quenches on learned NEPs in LAMMPS, and an anneal on PET-MAD-S 1.6, 6 runs (115 to 116 atoms): 4,741 to 6,212 s each on 4 vCPUs (AMD EPYC).", "r²SCAN+rVV10 relaxation in VASP, 6 runs (115 to 116 atoms): 275 to 508 s each on 16 vCPUs (AMD EPYC).", "r²SCAN response to a field in VASP, 4 runs (115 to 116 atoms): 710 to 1,316 s each on 16 vCPUs (AMD EPYC).", "r²SCAN+rVV10 force constants in VASP, 4 runs (115 to 116 atoms): 337 to 911 s each on 16 vCPUs (AMD EPYC).", "r²SCAN+rVV10 elastic constants in VASP, 6 runs (115 to 116 atoms): 422 to 846 s each on 16 vCPUs (AMD EPYC, Intel Xeon).", "HSE06 levels in VASP, 4 runs (115 to 116 atoms): 61 to 118 s each on 16 vCPUs (AMD EPYC).", "r²SCAN optical spectrum in VASP, 4 runs (115 to 116 atoms): 270 to 364 s each on 16 vCPUs (AMD EPYC)."]}